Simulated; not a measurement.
{"formula": "La5Ni2Ga", "space_group": "I4/mcm", "property": "orbital make-up of the electronic states", "method": {"name": "r²SCAN, with Löwdin's projections of the states", "program": "our DFT code", "known_error": "In our tests on 61 crystals, our DFT code and VASP agreed within 0.05 eV on a centre and 1 point on a share nine times in ten, but another choice of orbitals often changes a share by 10 to 60% of itself, and typically moves a centre by 0.1 eV, or by 0.3 for an early metal's d and 0.7 for a metal's p."}, "notes": ["Our DFT code projects the states on free atoms' orbitals, made orthogonal by Löwdin's method, and our own script averages over energy, so counts and shares are approximate.", "A shell's centre is the mean energy of the middle 80% of its filled states, over all its element's atoms, and its marks are the means around their 10% and 90% points. Its count includes its share of the bonds, so a formally empty shell has one too.", "Energies are from the Fermi level, and states are counted down to −12 eV, or −17 for La 5d, Ga 4s and Ga 4p. A shell may have gaps between its marks, so its centre is a mean and needn't be a level. Weight in a distant band can pull a mark far out, and the centre too.", "Densities of states are of both spins, and are converged to about 5%, except beside narrow peaks and in dips. Those at the Fermi level are averaged over about 0.1 eV, so beside a steep edge they take in its tail.", "The rest of the states lies in shells that aren't named, such as most elements' outer s, or in no orbital, as between the atoms. Most metals' empty p shells aren't projected on, so their neighbours' counts and shares take in part of that weight.", "The d shell of La is wide enough to take in part of the neighbours' states, so its weight in the filled states and at the Fermi level can be too high.", "The f shell of La is empty in the free atom, so its count is mixed in from other states, and its weight in the filled states and at the Fermi level depends much on the projection."], "structure": {"cell": {"a": 8.001, "c": 13.423}, "sites": [["La", "4c", 0, 0, 0], ["La", "16l", 0.1605, 0.6605, 0.1403], ["Ni", "8h", 0.3789, 0.8789, 0], ["Ga", "4a", 0, 0, 0.25]], "relaxed_in": "r²SCAN", "starting_structure": "a calculated one from the Alexandria database"}, "values": {"filled_shells": {"La 5d": {"electrons_per_atom": 2.3, "centre_eV": -1.5, "lower_mark_eV": -3.7, "upper_mark_eV": -0.2}, "La 4f": {"electrons_per_atom": 0.2, "centre_eV": -1.16, "lower_mark_eV": -2.6, "upper_mark_eV": -0.2}, "Ni 3d": {"electrons_per_atom": 8.8, "centre_eV": -1.93, "lower_mark_eV": -2.4, "upper_mark_eV": -1.3}, "Ga 4s": {"electrons_per_atom": 1.2, "centre_eV": -5.83, "lower_mark_eV": -6.1, "upper_mark_eV": -4.7}, "Ga 4p": {"electrons_per_atom": 2.2, "centre_eV": -1.19, "lower_mark_eV": -2.3, "upper_mark_eV": -0.3}}, "states_at_the_fermi_level_per_eV_per_atom": 0.68, "mean_states_per_eV_per_atom_in_ranges_from_the_fermi_level": {"−1.5 to 0 eV": 0.94, "−0.3 to 0 eV": 1.07, "0 to 0.3 eV": 0.79, "0 to 1.5 eV": 1.3}, "shares_at_the_fermi_level_percent": {"La 5d": 65, "Ni 3d": 9, "Ga 4p": 8, "La 4f": 7, "the rest": 11}, "states_at_the_fermi_level_per_eV_per_atom_of_its_element": {"La 5d": 0.7, "La 4f": 0.075, "Ni 3d": 0.24, "Ga 4s": 0.024, "Ga 4p": 0.42}}, "ground_state": {"method": "r²SCAN", "program": "our DFT code", "energy_above_hull_meV_per_atom": 19, "magnetic_order": "none"}, "notes_on_the_results": {"notes": ["Within 1.5 eV of the Fermi level the density of states, per eV and atom and averaged over about 0.1 eV, is highest (1.83) at the lower end of that range. Within 1.5 eV of the Fermi level it is lowest (0.57) at −0.75 eV."]}, "run_times": {"this_property": ["Our DFT code, r²SCAN single point with density of states (16 atoms, 6×6×6 k-mesh, 10×10×10 k-mesh for the density of states): 48 s on 16 vCPUs (AMD EPYC)."]}}